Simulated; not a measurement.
{"formula": "IrSbP", "space_group": "P2_1/c", "property": "surface energy and band edges", "of": {"face": "(0 0 1)", "termination": "Sb, with P at 0.22 Å beneath it as cut"}, "method": {"name": "r²SCAN on a slab, with HSE06 for the band edges that are marked so", "program": "dft", "known_error": "In our tests on ten faces, ionisation energies were on average 0.4 eV off in HSE06 and 0.8 in r²SCAN, and up to 1.1 and 1.7 too low (MgO), and seven faces' affinities 0.3 and 0.4 eV off on average, and up to 0.9 and 1.2; the surface energy is untested."}, "notes": ["The band edges given are the crystal's own.", "The surface stress is rough: in our test on one face of a metal, it went from 0.8 to 1.9 N/m with the mesh and the thickness.", "The cut breaks 5.2 Ir–P (2.36 Å), 5.2 Ir–Sb (2.67 Å) and 2.6 Ir–Ir (2.84 Å) bonds per nm², besides 5.2 Sb–P (3.32 Å) contacts, for the two new faces together.", "The slab is bare and stoichiometric. A learned potential (PET-OMat) chose its cut and starting positions, from which r²SCAN relaxed it, with its middle held. A reconstruction may have been missed.", "The values leave out spin–orbit coupling."], "caution": "Some of these results are doubtful; see the notes after them.", "values": {"surface_energy_J_per_m2": 1.36, "ionisation_energy_eV": 5.08, "electron_affinity_eV": 3.99, "ionisation_energy_hse06_eV": 5.17, "electron_affinity_hse06_eV": 3.7, "work_function_eV": 4.76, "gap_at_face_eV": 0.0, "tensile_surface_stress_averaged_over_directions_N_per_m": 0.1, "outer_atoms_move_out_from_slab_middle_A": {"Sb": -0.07}}, "structure": {"cell": {"a": 6.246, "b": 6.19, "c": 6.265, "beta": 112.44}, "sites": [["Ir", "4e", 0.2058, 0.0168, 0.2018], ["Sb", "4e", 0.3434, 0.623, 0.1372], ["P", "4e", 0.1487, 0.136, 0.8254]], "relaxed_in": "r²SCAN", "starting_structure": "a calculated one from the Alexandria database", "slab": {"atoms": 36, "thickness_A": 17.4, "surface_cell": {"a": 6.19, "b": 6.25, "gamma": 90.0}}}, "ground_state": {"method": "r²SCAN", "program": "dft", "energy_above_hull_meV_per_atom": 0, "magnetic_order": "none"}, "notes_on_the_results": {"notes": ["The face has states of its own at the Fermi level. Moments or a larger reconstruction could open a gap and lower the energy.", "The band edges in HSE06 rest on its gap for the crystal, of 1.46 eV. In our tests on eight semiconductors of Ru or Ir, HSE06's gaps were 0.3 eV wider than measured on average, and r²SCAN's were the nearer in six.", "HSE06 was run on a mesh that is coarse for a slab with no gap, so its band edges are less sure.", "The remaining notes are on the crystal's structure and ground state.", "Without spin–orbit coupling, a narrow gap in r²SCAN of a compound of Sb, Te, Hg or Tl can be too wide as well as too narrow."]}, "run_times": {"this_property": ["The learned potential PET-OMat, first guess at the structure, which DFT may not use (12 atoms): 9 s on 4 vCPUs (Intel Xeon).", "The learned potential PET-OMat, screening and relaxations of candidate slabs, 3 runs (at most 128 atoms): from 40 s (1 face) to 3.0 min (14 faces) on 16 vCPUs (Intel Xeon), summing to 4.3 min.", "r²SCAN relaxation in a fixed cell, 8 runs (cell with vacuum): from 16 s (24 atoms, 9 k-points, 5 steps) to 82 s (36 atoms, 36 k-points, 4 steps) on 16 vCPUs (Intel Xeon), summing to 5.2 min.", "r²SCAN single point, 9 runs: from 13 s (24 atoms, 16 k-points, cell with vacuum) to 2.0 min (36 atoms, 81 k-points, cell with vacuum) on 16 vCPUs (Intel Xeon), summing to 6.9 min.", "r²SCAN single point, 4 runs: from 13 s (12 atoms, 150 k-points) to 37 s (24 atoms, 16 k-points, cell with vacuum) on 4 vCPUs, summing to 89 s.", "r²SCAN single point with band energies, 2 runs (36 atoms, cell with vacuum): 76 s (81 k-points, bands at 16 k-points) and 1.8 min (25 k-points, bands at 20 k-points) on 16 vCPUs (Intel Xeon).", "r²SCAN single point with band energies, 2 runs (12 atoms, bands at 1 k-point): 10 s (36 k-points) and 15 s (72 k-points) on 4 vCPUs (Intel Xeon).", "HSE06 single point with band energies (12 atoms, 72 k-points, bands at 7 k-points): 50 s on 16 vCPUs (Intel Xeon).", "HSE06 single point, 3 runs (24 atoms, cell with vacuum): from 67 s (9 k-points) to 2.8 min (16 k-points) on 16 vCPUs (Intel Xeon), summing to 5.3 min.", "Together these used 7.0 vCPU-hours.", "These runs were for 3 cuts of its faces together."]}}